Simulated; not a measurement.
{"formula": "Rh3Zn2Ge", "space_group": "Cmmm", "property": "Bader charges", "method": {"name": "r²SCAN, with Bader's analysis of the density", "program": "our DFT code", "known_error": "In our tests on over 100 crystals, our DFT code's and VASP's mean charges of an element differed by 0.01 e in the median, and by about 0.3 e at most, in perchlorates, where our DFT code's match a calculation with all the electrons."}, "notes": ["Sites are numbered by element in the order of the structure's list, and are given only where an element's atoms differ by 0.05 e or more.", "A Bader charge is not an oxidation state: in a salt it's usually smaller, and in an alloy it also counts how the atoms share the space.", "Our own script averages the atoms' charges, and gives any maximum of the density on a bond between two like atoms of a non-metal or metalloid to those atoms.", "Electrons between the atoms, as in an electride, count as an atom's unless the density has a maximum there."], "values": {"mean_charges_e": {"Rh": -0.51, "Zn": 0.5, "Ge": 0.52}, "charges_of_unlike_sites_e": {"Zn1": 0.47, "Zn2": 0.57, "Zn3": 0.49}, "mean_basin_volumes_Å3": {"Rh": 15.9, "Zn": 10.5, "Ge": 11.7}}, "structure": {"cell": {"a": 4.222, "b": 12.686, "c": 5.994}, "sites": [["Rh", "4k", 0, 0, 0.253], ["Rh", "8n", 0, 0.3296, 0.2609], ["Zn", "2b", 0.5, 0, 0], ["Zn", "2c", 0.5, 0, 0.5], ["Zn", "4i", 0, 0.1666, 0], ["Ge", "4j", 0, 0.1601, 0.5]], "relaxed_in": "r²SCAN", "starting_structure": "a calculated one from the Alexandria database"}, "ground_state": {"method": "r²SCAN", "program": "our DFT code", "energy_above_hull_meV_per_atom": 18, "magnetic_order": "none"}, "notes_on_the_results": {"notes": ["The remaining notes are on the crystal's structure and ground state.", "The crystal lies 18 meV per atom above another structure of this formula, one built by analogy with a form of Mg₂Rh₃Ge, in space group P-3m1."]}, "run_times": {"this_property": ["Our DFT code, r²SCAN single point with Bader charges (12 atoms, 540 k-points): 86 s on 4 vCPUs (Intel Xeon)."]}}